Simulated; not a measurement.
{"formula": "Tl2PbVCl6", "space_group": "P-1", "property": "relaxed structure and formation energy", "method": {"name": "r²SCAN+U+rVV10 (U = 1 eV on V)", "program": "dft", "known_error": "On oxides and halides with a U in our tests, it missed measured formation enthalpies by 0.03 eV per atom and volumes by 2% on average. Its competing phases and elements may have used any of our builds. Put on one zero, their energies agreed within 0.13 meV per atom in nine of ten, but about one magnetic run in fifty ended in another state."}, "notes": ["A learned potential took the relaxation's first steps, and DFT finished it. No distortion of lower symmetry was looked for, except any that an order of spins or orbitals brings, so the crystal may be unstable against one.", "The values with spin–orbit coupling rest on a further run, with no atom moved and the spins started along c. All the others leave it out. In our tests on four compounds of Pb, formation energies lay 0.12 eV per atom below measured enthalpies on average without the coupling, and 0.03 below with it.", "The hull is built from a list of measured and predicted phases of these elements, in the same method. Most of those were relaxed by a learned potential and then loosely by DFT, which in a few left the potential's cell as it was.", "The energies of the metals with a U, and of O₂, F₂ and Cl₂, each have a shift that is fitted to measured formation enthalpies.", "A label such as Cl1 counts that element's sites, in the structure's order.", "The formation energy is relative to hcp Tl, fcc Pb, V's fitted energy and Cl₂'s fitted energy.", "Our list of phases has no other structure of this formula, so none was compared.", "Its gap is called direct or indirect in the zone of the magnetic cell, which is twice as large as the crystal's primitive cell and folds its bands.", "In our tests on five chlorides and bromides, the gap in r²SCAN with a U was up to 1.5 eV too narrow.", "With spin–orbit coupling a gap in r²SCAN+U+rVV10 is usually too narrow, so it needn't be nearer the real one than the gap without.", "r²SCAN+U+rVV10 can choose the wrong magnetic order, or give one to a crystal that really has none."], "caution": "Some of these results are doubtful; see the notes after them.", "structure": {"cell": {"a": 7.148, "b": 7.296, "c": 7.256, "alpha": 62.47, "beta": 60.59, "gamma": 62.64}, "sites": [["Tl", "2i", 0.2425, 0.2709, 0.2571], ["Pb", "1a", 0, 0, 0], ["V", "1h", 0.5, 0.5, 0.5], ["Cl", "2i", 0.2153, 0.6938, 0.3154], ["Cl", "2i", 0.2198, 0.6579, 0.8076], ["Cl", "2i", 0.3601, 0.1794, 0.6971]], "relaxed_in": "r²SCAN+U+rVV10 (U = 1 eV on V)", "before_relaxation": {"source": "a calculated one from the Alexandria database", "space_group": "P-1", "cell": {"a": 7.268, "b": 7.354, "c": 7.414, "alpha": 62.03, "beta": 60.77, "gamma": 61.95}, "sites": [["Tl", "2i", 0.2405, 0.2723, 0.265], ["Pb", "1a", 0, 0, 0], ["V", "1h", 0.5, 0.5, 0.5], ["Cl", "2i", 0.2148, 0.7012, 0.3208], ["Cl", "2i", 0.2312, 0.6565, 0.8031], ["Cl", "2i", 0.3566, 0.1853, 0.696]]}}, "values": {"formation_energy_eV_per_atom": -1.338, "energy_above_hull_meV_per_atom": 46, "band_gap_eV": 2.44, "gap_is_direct": false, "least_direct_gap_eV": 2.46, "density_g_per_cm3": 5.24, "volume_Å3_per_atom": 27.87, "magnetic_order": "antiferromagnetic", "kind_of_order_is_decided_in_this_method": false, "net_moment_μB_per_formula_unit": 0.0, "formation_energy_with_spin_orbit_eV_per_atom": -1.269, "band_gap_with_spin_orbit_eV": 1.96, "dimensions_of_bonding": 3, "is_polar": false, "nearest_neighbours_Å": {"V–Cl": 2.48, "Pb–Cl": 2.84, "Tl–Cl": 3.2}, "neighbours": {"Tl": "6 Cl at 3.20 to 3.39 Å [1 more Cl at 3.89 Å]", "Pb": "6 Cl (2 at 2.84, 2 at 2.85 and 2 at 2.86 Å) [PbCl₆ octahedron, angles 83 to 97°]", "V": "6 Cl (2 at 2.48 and 4 at 2.49 Å) [VCl₆ octahedron]", "Cl1": "1 V at 2.49 Å, 1 Pb at 2.86 Å (V–Cl–Pb 160°) and 2 Tl at 3.21 and 3.22 Å", "Cl2": "1 V at 2.49 Å, 1 Pb at 2.85 Å (V–Cl–Pb 152°) and 2 Tl at 3.20 and 3.34 Å", "Cl3": "1 V at 2.48 Å, 1 Pb at 2.84 Å (V–Cl–Pb 149°) and 2 Tl at 3.21 and 3.39 Å"}, "lowest_mixture_of_other_formulas": [{"formula": "TlVCl3", "space_group": "Pnma", "share_of_atoms": 0.5, "formation_energy_eV_per_atom": -1.459, "structure_is_by_analogy": true}, {"formula": "TlPb2Cl5", "space_group": "P2_1/c", "share_of_atoms": 0.32, "formation_energy_eV_per_atom": -1.346, "structure_is_from": "the Materials Project"}, {"formula": "Tl3PbCl5", "space_group": "P2_12_12_1", "share_of_atoms": 0.18, "formation_energy_eV_per_atom": -1.242, "structure_is_from": "the Materials Project"}], "energy_above_that_mixture_meV_per_atom": 46}, "notes_on_the_results": {"notes": ["Through its 6 Cl, Tl shares edges with 3 Tl, 2 Pb and 2 V, and corners with 2 Pb and 2 V. Through its 6 Cl, Pb shares edges with 4 Tl, and corners with 4 Tl and 6 V. Through its 6 Cl, V shares edges with 4 Tl, and corners with 4 Tl and 6 Pb.", "The magnetic order is undecided, since the lowest states are too close to rank with confidence. The spins lie 7.1 Å or more apart and hardly couple, so they would be paramagnetic at all but the lowest temperatures.", "The gap depends on the order: in r²SCAN+U+rVV10 and on the same k-points, another state, with a net moment of 3.0 μB per formula unit, has a gap that is 0.16 eV narrower.", "Occupations of the d shells' natural orbitals, out of 1 for each spin, with U = 1 eV on V: V, majority 0.99 × 2, 0.98, 0.16, 0.15 and minority 0.13, 0.12, 0.04, 0.03 × 2."]}, "run_times": {"relaxation_and_ground_state": ["The learned potential PET-OMat, first guess at the structure, which DFT may not use (10 atoms): 9 s on 4 vCPUs (AMD EPYC).", "r²SCAN+U+rVV10 single point, 12 runs (spin-polarised): from 5 s (10 atoms, 48 k-points, light settings) to 12 s (20 atoms, 24 k-points, light settings) on 16 vCPUs, summing to 1.8 min.", "r²SCAN+U+rVV10 single point (10 atoms, 48 k-points, light settings): 24 s on 4 vCPUs (Intel Xeon).", "r²SCAN+U+rVV10 relaxation, 4 runs (spin-polarised): from 18 s (10 atoms, 144 k-points, 2 steps) to 29 s (20 atoms, 72 k-points, 2 steps) on 16 vCPUs (Intel Xeon), summing to 91 s.", "r²SCAN+U+rVV10 single point with band energies, 4 runs (20 atoms, spin-polarised): from 14 s (12 k-points, bands at 13 k-points) to 74 s (72 k-points, bands at 67 k-points) on 16 vCPUs (Intel Xeon), summing to 3.0 min.", "r²SCAN+U+rVV10+SOC single point with band energies, 2 runs (20 atoms, 12 k-points): 41 s (bands at 13 k-points) and 70 s (with a search for the band edges over many further k-points) on 16 vCPUs (Intel Xeon).", "Together these used 2.2 vCPU-hours."]}}